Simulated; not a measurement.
{"material": "amorphous La₂O₃", "defect": "Hf in place of La", "method": "These results are calculated by density functional theory, in the hybrid HSE06 unless a key names another functional. The film is modelled by 6 periodic cells, with no surface, which were chosen from 9 for a low energy and a wide gap. First the learned potential PET-MAD-S 1.6 quenched them from the melt at about 400 K/ps, with springs to keep hot anions from pairing. r²SCAN then aged each by keeping whichever of over 100 local disturbances lowered it, and r²SCAN+rVV10 relaxed it to zero stress. Plain r²SCAN then relaxed its atoms once more. Each site is a random La atom of a cell. The film only relaxes about the defect, and isn't melted or annealed with it, so an impurity that was there during growth may be bonded otherwise. Our plane-wave PAW DFT code relaxed each charge at fixed volume and spin, first in r²SCAN (500 eV) from distorted starts and from the neighbouring charges' structures, and then in HSE06 (450 eV) from the best of those, at Γ. Spin–orbit coupling and zero-point motion are left out. Charged cells have Kumagai and Oba's correction, and vertical levels that of Gake et al., both in our own code, with the film's dielectric constants from perturbation theory in r²SCAN, at Γ in one to three of its cells.", "known_error": "In our tests, mostly on vacancies, H and main-group guests in oxides and nitrides, a site's thermodynamic level in HSE06 moved by 0.05 eV in VASP at the same structures (root mean square), by 0.2 in a cell four times as large, and by 0.2 with 60% more starts, which moved a mean of six sites by 0.1. Most hardly moved, and a few by 1 eV or more. Those starts moved HSE06's vertical levels by 0.4 eV, and formation energies in both HSE06 and r²SCAN by 0.2, apart from two sites in Si₃N₄. Where we compared them, HSE06's gaps of such cells lay from about 1.5 eV under measured ones (SiO₂ and AlN) to about 1 over (Nb₂O₅), so whether a level near an edge is in a real film's gap isn't settled.", "check_against_measurements": "In HSE06, eleven vertical levels in amorphous oxides were 0.9 eV from measured absorption, photoemission and detrapping energies (root mean square), which misses our bar of 0.6, though an absorption also has the attraction that these leave out. The error in a change was 1.2 eV, against 2.1 for predicting none. HSE06's thermodynamic levels in two silicate glasses failed against redox potentials in melts: under 80% of pairs were in order, and changes were worse than predicting none. A melt compensates each charge and these cells don't, and the errors follow the defect's charge, by about 1 eV for each unit.", "definitions": "A level is the Fermi level at which two relaxed charges are equal in energy, whatever barrier lies between them. A vertical level keeps the atoms of its first charge, and has no attraction between electron and hole. Each method's edges are its own highest filled and lowest empty levels of the same cell with nothing added. They can be tail states, and they and the film's own traps can lie on the miscoordinated atoms that a fast quench leaves. U is the level at which a charge gains an electron less that at which it loses one. It is given only at sites where every carrier is on or beside the defect, and the spin on the Hf changes in both steps with no bond between anions made or broken, so its mean needn't be the difference of the mean levels. A carrier counts as spread if under about half of it lies in a sphere of 15 atoms' volume. So small a cell can't hold a shallow, hydrogen-like state. A state with no unpaired electron is spin-restricted. Each method has its own state of each charge, which is the lowest that it found, except that one with a spread carrier has to be 0.7 eV lower to count, and one with a carrier trapped elsewhere 0.5 eV. Charges that weren't tried can be lower, as the film itself can trap further carriers. A bond is any contact within 0.45 Å of the covalent radii's sum that no third atom bridges at over 80°. Formation energies have the Fermi level at the method's own valence edge, and exchange atoms with hcp Hf and double hcp La. They leave out what the glass itself gained, where undoing the defect shows a gain. If the Hf held all the change, its formal valence would be the charge plus 3. An atom's spin or share is that in its Voronoi cell.", "charges_tried": ["+1", "0", "−1"], "site": "4 of 6", "place_angstrom": [1.14, 10.42, 6.13], "bonds_of_the_La_that_was_there_in_r2scan": "O at 2.28, O at 2.29, O at 2.52, O at 2.53, O at 2.57, O at 2.69 Å", "the_host_cells_atoms_by_number_of_bonds_in_r2scan": {"La": {"5": 1, "6": 29, "7": 12}, "O": {"3": 2, "4": 48, "5": 13}}, "structure_before_relaxing_made_from_the_r2scan_host": {"lattice_angstrom": [[11.757, 0.444, 0.135], [0.454, 12.668, -0.64], [0.139, -0.635, 12.331]], "positions_angstrom": {"La1": [8.71, 5.43, 1.19], "La2": [9.55, 11.95, 7.87], "La3": [7.86, 2.36, 2.75], "La4": [1.95, 3.36, 6.98], "La5": [11.93, 8.4, 2.04], "La6": [4.25, 1.99, 0.21], "La7": [7.84, 1.66, 11.31], "La8": [10.74, 0.7, 5.07], "La9": [5.92, 7.7, 11.26], "La10": [7.96, 8.59, 8.49], "La11": [1.58, 0.22, 9.69], "La12": [5.89, 8.88, 5.01], "La13": [4.77, 3.44, 4.09], "La14": [8.48, 4.96, 9.33], "La15": [11.64, 6.86, 7.69], "La16": [9.58, 9.23, 5.08], "La17": [0.75, 4.05, 10.49], "La18": [1.77, 1.39, 3.23], "La19": [6.97, 2.6, 7.31], "La20": [8.02, 5.66, 5.15], "La21": [7.64, 12.29, 4.85], "La22": [10.27, 7.35, 11.23], "La23": [2.16, 4.77, 1.53], "La24": [5.25, -0.96, 9.1], "La25": [11.74, 10.65, 10.45], "La26": [5.3, 6.48, 2.18], "La27": [3.4, 10.69, 11.77], "La28": [4.45, 4.34, 10.56], "La29": [5.99, 12.09, 1.92], "La30": [3.02, 10.23, 2.89], "La31": [3.41, 8.79, 8.27], "La32": [8.03, 10.83, 11.3], "La33": [2.44, 7.03, 4.78], "La34": [10.4, 11.67, 1.53], "La35": [8.1, 8.89, 1.88], "La36": [10.56, 2.59, 7.92], "La37": [-0.41, 4.47, 4.18], "La38": [3.42, 0.09, 6.18], "La39": [2.16, 7.85, -0.99], "La40": [11.33, 1.46, 12.9], "La41": [5.42, 6.02, 7.64], "O42": [1.22, 5.28, 5.9], "O43": [2.26, 9.37, 10.19], "O44": [12.27, 3.6, 2.28], "O45": [11.42, 0.79, 2.72], "O46": [8.13, 8.54, 11.21], "O47": [9.83, 7.42, 1.35], "O48": [8.14, 11.16, 1.25], "O49": [3.04, 2.19, 5.17], "O50": [7.15, 7.37, 3.6], "O51": [9.23, 4.46, 3.45], "O52": [9.61, 6.99, 8.87], "O53": [2.68, 3.68, -0.59], "O54": [0.21, 11.49, 8.22], "O55": [11.57, 2.82, 5.55], "O56": [4.14, 5.89, 12.44], "O57": [7.67, 10.12, 3.98], "O58": [8.8, 4.18, 7.06], "O59": [11.78, 2.26, 10.63], "O60": [3.45, 11.12, 7.32], "O61": [9.78, 4.99, 11.3], "O62": [6.14, 4.03, 8.84], "O63": [3.19, -0.22, 2.12], "O64": [0.87, 6.11, 3.08], "O65": [4.05, 6.95, 9.64], "O66": [11.14, 9.86, 0.01], "O67": [1.39, 9.01, 4.0], "O68": [4.2, 7.62, 6.37], "O69": [7.09, 7.39, 6.56], "O70": [13.69, 14.31, 7.12], "O71": [5.5, 10.52, 0.1], "O72": [5.76, 9.51, 9.17], "O73": [6.49, 4.34, 2.66], "O74": [6.12, 1.35, 4.09], "O75": [7.22, -0.28, 10.12], "O76": [0.99, 5.61, 12.44], "O77": [6.4, 1.03, 0.96], "O78": [5.87, 2.76, 11.55], "O79": [8.88, 1.02, 6.71], "O80": [3.78, -0.25, 10.81], "O81": [12.29, 7.08, 9.96], "O82": [5.61, 0.5, 7.2], "O83": [6.84, 6.63, 9.42], "O84": [1.34, 8.31, 6.98], "O85": [6.98, 7.05, 0.62], "O86": [3.42, 2.74, 2.22], "O87": [8.81, 0.43, 3.86], "O88": [9.71, -0.54, 12.38], "O89": [10.12, 6.95, 5.48], "O90": [10.69, 11.2, 5.74], "O91": [6.01, 4.39, 5.95], "O92": [0.95, -0.69, 11.87], "O93": [3.63, 5.39, 3.43], "O94": [8.66, 2.35, 9.26], "O95": [4.29, 8.31, 3.43], "O96": [7.96, 10.53, 6.83], "O97": [9.0, 3.03, 0.78], "O98": [5.02, 11.23, 4.12], "O99": [2.27, 9.46, 0.83], "O100": [10.22, 9.7, 2.94], "O101": [9.67, 10.15, 9.38], "O102": [11.62, 4.51, 8.41], "O103": [2.73, 4.11, 9.02], "O104": [1.92, 11.98, 4.32], "Hf105": [1.14, 10.42, 6.13]}}, "gap_in_hse06_ev": 4.81, "gap_in_r2scan_ev": 3.78, "levels": [{"charges": "+1/0", "above_valence_edge_in_hse06_ev": 4.4, "below_conduction_edge_in_hse06_ev": 0.41, "above_valence_edge_in_r2scan_ev": 3.62}, {"charges": "0/−1", "above_valence_edge_in_hse06_ev": 3.54, "below_conduction_edge_in_hse06_ev": 1.27, "above_valence_edge_in_r2scan_ev": 2.84, "notes_on_hse06": ["Here a carrier lies mainly on the film's atoms beyond the defect's first neighbours at charge −1, in a trap that the film has anyway or that the defect made."]}, {"charges": "+1/−1", "above_valence_edge_in_hse06_ev": 3.97, "below_conduction_edge_in_hse06_ev": 0.84, "above_valence_edge_in_r2scan_ev": 3.23, "notes_on_hse06": ["Here a carrier lies mainly on the film's atoms beyond the defect's first neighbours at charge −1, in a trap that the film has anyway or that the defect made."]}], "vertical_levels": [{"from_charge": "0", "to_charge": "+1", "above_valence_edge_in_hse06_ev": 2.42, "below_conduction_edge_in_hse06_ev": 2.39}], "states_in_hse06": [{"charge": "+1", "unpaired_electrons": 0, "lowest_of_the_charges_tried_at_fermi_levels": "below 3.97 eV", "formation_energy_in_r2scan_ev": -2.56, "correction_included_in_hse06_ev": 0.04, "bonds_of_the_added_Hf": "O at 2.02, O at 2.06, O at 2.13, O at 2.14, O at 2.22, O at 2.29 Å", "other_minima": [{"uncorrected_energy_over_this_in_hse06_ev": 0.21, "unpaired_electrons": 0}], "unpaired_electrons_tried_in_either_method": [0], "starts": {"HSE06": 2, "r²SCAN": 12}, "largest_force_ev_per_angstrom": 0.011, "relaxed_positions_of_atoms_that_moved_over_0.15_angstrom": {"La16": [9.82, 9.25, 5.12], "La24": [5.25, -0.79, 9.18], "La36": [10.33, 2.76, 7.79], "O46": [8.08, 8.6, 11.04], "O54": [0.38, 11.46, 8.0], "O55": [11.62, 2.78, 5.72], "O57": [7.81, 10.0, 4.1], "O60": [3.08, 10.93, 7.02], "O63": [3.13, -0.3, 2.25], "O67": [1.51, 9.17, 4.42], "O70": [14.73, 14.41, 7.46], "O71": [5.44, 10.6, -0.05], "O72": [5.72, 9.65, 8.73], "O82": [5.71, 0.39, 7.17], "O84": [1.18, 8.61, 7.09], "O90": [11.02, 11.21, 5.75], "O94": [8.52, 2.46, 9.25], "O96": [8.38, 10.43, 6.75], "O103": [2.63, 4.32, 9.08], "O104": [1.81, 11.92, 4.65]}}, {"charge": "0", "unpaired_electrons": 1, "carriers": "on or beside the defect", "formation_energy_in_r2scan_ev": 1.06, "bonds_of_the_added_Hf": "O at 1.96, O at 1.98, O at 2.04, O at 2.06 Å", "atoms_with_most_spin": [{"atom": "Hf105", "spin": 0.46}], "other_minima": [{"uncorrected_energy_over_this_in_hse06_ev": 0.2, "unpaired_electrons": 1}], "unpaired_electrons_tried_in_either_method": [1], "starts": {"HSE06": 2, "r²SCAN": 14}, "largest_force_ev_per_angstrom": 0.022, "relaxed_positions_of_atoms_that_moved_over_0.15_angstrom": {"La1": [8.84, 5.46, 1.08], "La2": [9.65, 11.76, 7.87], "La5": [11.94, 8.41, 1.9], "La8": [10.74, 0.84, 5.26], "La11": [1.7, 0.15, 9.79], "La15": [11.58, 6.76, 7.59], "La16": [9.45, 9.13, 5.03], "La24": [5.37, -0.9, 9.26], "La25": [11.74, 10.8, 10.62], "La30": [3.26, 10.1, 2.64], "La31": [2.99, 8.97, 7.97], "La33": [2.5, 6.89, 4.66], "La34": [10.35, 11.72, 1.69], "La36": [10.7, 2.25, 8.58], "La38": [3.27, -0.18, 6.31], "La39": [2.25, 7.92, -1.18], "La41": [5.29, 6.1, 7.69], "O43": [2.2, 9.54, 10.08], "O46": [8.22, 8.47, 11.57], "O49": [3.07, 1.95, 5.26], "O54": [-0.05, 11.97, 8.61], "O55": [11.87, 2.83, 5.3], "O56": [4.31, 6.0, 12.25], "O58": [8.58, 4.26, 7.04], "O60": [3.72, 11.23, 7.7], "O65": [4.02, 7.29, 9.43], "O67": [1.47, 8.92, 3.74], "O71": [5.3, 10.23, 0.57], "O72": [6.35, 9.79, 9.72], "O73": [6.45, 4.26, 2.79], "O75": [7.47, -0.26, 10.09], "O76": [1.1, 5.69, 12.33], "O77": [6.32, 0.93, 0.88], "O79": [8.97, 0.95, 6.94], "O80": [3.87, -0.21, 10.95], "O81": [12.37, 7.12, 9.79], "O84": [1.07, 8.42, 6.56], "O85": [7.05, 6.91, 0.63], "O87": [8.84, 0.48, 4.05], "O88": [9.78, -0.48, 12.55], "O90": [10.86, 11.05, 5.7], "O91": [5.87, 4.37, 5.99], "O92": [1.07, -0.61, 12.01], "O94": [8.62, 2.56, 9.46], "O95": [4.31, 8.17, 3.35], "O96": [8.09, 10.36, 6.76], "O101": [9.74, 10.04, 9.52], "O104": [1.68, 11.71, 4.39], "Hf105": [0.96, 10.0, 5.29]}}, {"charge": "−1", "unpaired_electrons": 0, "carriers": "some trapped elsewhere in the film", "lowest_of_the_charges_tried_at_fermi_levels": "above 3.97 eV", "formation_energy_in_r2scan_ev": 3.9, "correction_included_in_hse06_ev": 0.04, "bonds_of_the_added_Hf": "O at 2.04, O at 2.05, O at 2.10, O at 2.10, O at 2.17, O at 2.24 Å", "shortest_new_or_shortened_unbridged_contacts_between_the_films_cations": ["La4–La41 at 4.14 Å"], "trapped_pairs": [{"what": "a pair of electrons", "mainly_on": [{"atom": "La4", "share": 0.32, "from_the_added_atom_angstrom": 5.8, "bonds": "O at 2.42, O at 2.43, O at 2.45, O at 2.47, La at 4.14 Å"}]}], "other_minima": [{"uncorrected_energy_over_this_in_hse06_ev": 0.6, "unpaired_electrons": 0, "carriers": "on or beside the defect"}, {"uncorrected_energy_over_this_in_hse06_ev": 0.57, "unpaired_electrons": 2}, {"uncorrected_energy_over_this_in_hse06_ev": 0.83, "unpaired_electrons": 2}], "unpaired_electrons_tried_in_either_method": [0, 2], "starts": {"HSE06": 5, "r²SCAN": 20}, "largest_force_ev_per_angstrom": 0.024, "relaxed_positions_of_atoms_that_moved_over_0.15_angstrom": {"La1": [8.57, 5.35, 1.27], "La2": [9.66, 12.12, 7.81], "La3": [7.81, 1.67, 2.33], "La4": [2.27, 3.4, 7.33], "La5": [11.89, 8.1, 1.84], "La6": [4.1, 1.66, 0.41], "La7": [7.81, 1.96, 11.04], "La8": [10.79, 0.55, 5.04], "La10": [7.85, 8.87, 8.39], "La13": [4.94, 3.38, 4.06], "La14": [8.53, 5.14, 9.12], "La16": [9.83, 9.31, 5.18], "La17": [0.16, 3.95, 10.66], "La18": [1.81, 1.48, 3.45], "La22": [9.85, 7.5, 11.15], "La23": [2.24, 4.63, 1.52], "La24": [5.22, -0.26, 9.47], "La25": [11.94, 10.13, 9.93], "La27": [2.87, 10.5, 12.11], "La28": [4.3, 3.82, 10.43], "La29": [5.77, 11.67, 1.87], "La30": [2.79, 10.17, 3.24], "La31": [3.65, 9.08, 8.33], "La32": [8.45, 10.97, 11.37], "La33": [2.6, 6.84, 4.86], "La34": [10.77, 11.44, 1.52], "La35": [8.16, 8.84, 2.03], "La36": [10.49, 2.85, 7.51], "La38": [3.55, 0.1, 6.39], "La39": [2.21, 7.32, -1.53], "La40": [11.26, 1.3, 13.06], "O42": [1.22, 5.2, 6.09], "O43": [2.47, 9.02, 10.38], "O45": [11.71, 0.61, 2.77], "O46": [7.85, 8.78, 10.92], "O47": [9.82, 7.42, 1.14], "O48": [7.91, 10.96, 1.28], "O49": [3.12, 2.16, 5.37], "O50": [6.96, 7.3, 3.52], "O51": [9.41, 5.02, 3.39], "O52": [9.53, 7.23, 8.73], "O53": [2.75, 3.37, -0.42], "O54": [0.33, 11.59, 8.03], "O55": [11.55, 2.74, 5.37], "O56": [4.21, 5.58, 12.19], "O57": [7.75, 9.96, 4.09], "O58": [8.81, 4.24, 6.86], "O59": [11.78, 2.16, 10.97], "O60": [3.0, 11.14, 7.24], "O61": [9.54, 4.98, 11.2], "O62": [6.29, 4.01, 8.94], "O65": [4.18, 6.98, 9.42], "O66": [10.47, 10.18, -0.37], "O67": [1.62, 9.09, 4.85], "O70": [15.41, 14.53, 7.93], "O71": [4.83, 10.06, 0.46], "O72": [5.73, 10.05, 8.72], "O73": [6.46, 4.34, 2.37], "O74": [6.18, 1.18, 3.99], "O75": [7.47, -0.13, 10.18], "O76": [1.04, 5.43, 12.39], "O77": [6.25, 0.72, 0.92], "O78": [5.52, 1.86, 10.91], "O79": [8.91, 1.03, 6.55], "O80": [3.44, -0.51, 11.1], "O81": [11.97, 7.56, 10.08], "O82": [5.84, 0.42, 7.22], "O83": [6.88, 6.78, 9.32], "O84": [1.08, 8.86, 7.59], "O87": [8.95, 0.15, 3.78], "O88": [9.44, -0.2, 13.13], "O89": [10.27, 7.04, 5.62], "O90": [11.07, 11.23, 5.77], "O91": [6.19, 4.39, 5.85], "O92": [0.55, -1.05, 11.76], "O94": [8.75, 2.36, 9.05], "O95": [4.1, 8.22, 3.44], "O96": [8.43, 10.57, 6.68], "O99": [1.38, 9.74, 1.38], "O100": [10.35, 9.52, 2.95], "O101": [9.72, 10.33, 9.3], "O102": [11.09, 4.75, 8.63], "O103": [2.22, 4.53, 9.47], "O104": [1.86, 11.9, 4.76], "Hf105": [1.2, 10.49, 6.36]}}]}